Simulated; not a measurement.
{"formula": "BaLaCuO3", "space_group": "Cmcm", "property": "infrared spectrum", "method": {"name": "r²SCAN, from the harmonic vibrations at Γ and the Born charges", "program": "dft", "known_error": "In our tests of r²SCAN on 200 measured infrared and Raman lines of 41 crystals, half of the frequencies were within 1.6% and nine in ten within 7%, soft ones worst, but no intensity was compared with a measurement."}, "notes": ["By symmetry, the optical modes are 5Ag + 4B1g + B2g + 5B3g, seen in Raman spectra alone; 6B1u + 6B2u + 4B3u, seen in infrared spectra alone; and 2Au, seen in neither.", "Only a few kinds of bond are examined in naming a mode's motion, so it may also stretch others.", "The lines are at their harmonic, transverse frequencies, and a negative one is imaginary. Stability away from Γ wasn't calculated. Intensities are areas, averaged over directions and for a mole of the formula as it's written. A relative one has the largest as 100, and is null where symmetry forbids the line. Brackets give the direction of the field that is absorbed. Only the main shares of the kinetic energy are given.", "The remaining notes are on the crystal's structure and ground state.", "r²SCAN binds monovalent Cu in oxides too weakly against divalent Cu and the metal, by about 0.1 eV for each Cu atom in our test against measurement. So it makes Cu₂O unstable against CuO and Cu, though the real one is stable.", "r²SCAN puts Cu's and Ag's filled d levels too high, so such a compound's gap is typically 0.8 to 1.5 eV too narrow, and can close."], "caution": "Some of these results are doubtful; see the notes after them.", "values": {"infrared_active_lines": 16, "strongest_line_cm-1": 320, "its_intensity_km_per_mol": 804, "total_intensity_km_per_mol": 3710, "highest_polar_longitudinal_frequency_cm-1": 710, "lines": [{"frequency_cm-1": -17, "symmetry": "B1u (∥ c)", "relative_intensity": 2, "raman_active": false, "kinetic_energy": "La 48%, Ba 26%, O 21%"}, {"frequency_cm-1": 77, "symmetry": "B1g", "relative_intensity": null, "raman_active": true, "kinetic_energy": "Ba 96%"}, {"frequency_cm-1": 77, "symmetry": "Au", "relative_intensity": null, "raman_active": false, "kinetic_energy": "La 88%"}, {"frequency_cm-1": 86, "symmetry": "B3g", "relative_intensity": null, "raman_active": true, "kinetic_energy": "Ba 78%"}, {"frequency_cm-1": 96, "symmetry": "B3u (∥ a)", "relative_intensity": 0, "raman_active": false, "kinetic_energy": "Ba 59%, La 32%"}, {"frequency_cm-1": 105, "symmetry": "Ag", "relative_intensity": null, "raman_active": true, "kinetic_energy": "Ba 83%"}, {"frequency_cm-1": 106, "symmetry": "B2u (∥ b)", "relative_intensity": 5, "raman_active": false, "kinetic_energy": "Cu 34%, Ba 30%, La 21%"}, {"frequency_cm-1": 120, "symmetry": "B1u (∥ c)", "relative_intensity": 3, "raman_active": false, "kinetic_energy": "Ba 38%, La 37%, O 20%"}, {"frequency_cm-1": 125, "symmetry": "B1g", "relative_intensity": null, "raman_active": true, "kinetic_energy": "Cu 93%", "motion": "shifts CuO₂ groups"}, {"frequency_cm-1": 130, "symmetry": "B3u (∥ a)", "relative_intensity": 26, "raman_active": false, "kinetic_energy": "Cu 63%, La 30%", "motion": "shifts CuO₂ groups"}, {"frequency_cm-1": 135, "symmetry": "Ag", "relative_intensity": null, "raman_active": true, "kinetic_energy": "Cu 83%", "motion": "shifts CuO₂ groups"}, {"frequency_cm-1": 135, "symmetry": "B3g", "relative_intensity": null, "raman_active": true, "kinetic_energy": "Cu 54%, O 25%, Ba 21%", "motion": "shifts CuO₂ groups"}, {"frequency_cm-1": 152, "symmetry": "B2u (∥ b)", "relative_intensity": 0, "raman_active": false, "kinetic_energy": "La 49%, Cu 39%"}, {"frequency_cm-1": 158, "symmetry": "B1u (∥ c)", "relative_intensity": 30, "raman_active": false, "kinetic_energy": "Cu 42%, La 39%, O 19%", "motion": "shifts CuO₂ groups"}, {"frequency_cm-1": 175, "symmetry": "Au", "relative_intensity": null, "raman_active": false, "kinetic_energy": "O 88%", "motion": "turns CuO₂ groups"}, {"frequency_cm-1": 188, "symmetry": "B1u (∥ c)", "relative_intensity": 0, "raman_active": false, "kinetic_energy": "O 63%, La 36%", "motion": "turns CuO₂ groups"}, {"frequency_cm-1": 191, "symmetry": "B2u (∥ b)", "relative_intensity": 9, "raman_active": false, "kinetic_energy": "La 70%, Ba 21%"}, {"frequency_cm-1": 223, "symmetry": "B2g", "relative_intensity": null, "raman_active": true, "kinetic_energy": "O 100%", "motion": "turns CuO₂ groups"}, {"frequency_cm-1": 238, "symmetry": "B3u (∥ a)", "relative_intensity": 94, "raman_active": false, "kinetic_energy": "O 82%", "motion": "bends CuO₂ groups"}, {"frequency_cm-1": 251, "symmetry": "B2u (∥ b)", "relative_intensity": 12, "raman_active": false, "kinetic_energy": "O 77%", "motion": "bends CuO₂ groups"}, {"frequency_cm-1": 272, "symmetry": "B1g", "relative_intensity": null, "raman_active": true, "kinetic_energy": "O 92%", "motion": "bends CuO₂ groups"}, {"frequency_cm-1": 283, "symmetry": "B3u (∥ a)", "relative_intensity": 21, "raman_active": false, "kinetic_energy": "O 96%"}, {"frequency_cm-1": 286, "symmetry": "B3g", "relative_intensity": null, "raman_active": true, "kinetic_energy": "O 99%", "motion": "turns CuO₂ groups"}, {"frequency_cm-1": 290, "symmetry": "Ag", "relative_intensity": null, "raman_active": true, "kinetic_energy": "O 97%"}, {"frequency_cm-1": 291, "symmetry": "B1g", "relative_intensity": null, "raman_active": true, "kinetic_energy": "O 97%"}, {"frequency_cm-1": 320, "symmetry": "B1u (∥ c)", "relative_intensity": 100, "raman_active": false, "kinetic_energy": "O 95%", "motion": "stretches La–O"}, {"frequency_cm-1": 321, "symmetry": "B2u (∥ b)", "relative_intensity": 80, "raman_active": false, "kinetic_energy": "O 86%", "motion": "stretches La–O"}, {"frequency_cm-1": 386, "symmetry": "Ag", "relative_intensity": null, "raman_active": true, "kinetic_energy": "O 97%", "motion": "stretches La–O"}, {"frequency_cm-1": 474, "symmetry": "B3g", "relative_intensity": null, "raman_active": true, "kinetic_energy": "O 97%", "motion": "stretches La–O"}, {"frequency_cm-1": 610, "symmetry": "Ag", "relative_intensity": null, "raman_active": true, "kinetic_energy": "O 100%", "motion": "stretches Cu–O symmetrically"}, {"frequency_cm-1": 639, "symmetry": "B2u (∥ b)", "relative_intensity": 0, "raman_active": false, "kinetic_energy": "O 99%", "motion": "stretches Cu–O symmetrically"}, {"frequency_cm-1": 643, "symmetry": "B1u (∥ c)", "relative_intensity": 79, "raman_active": false, "kinetic_energy": "O 70%, Cu 30%", "motion": "stretches Cu–O antisymmetrically"}, {"frequency_cm-1": 658, "symmetry": "B3g", "relative_intensity": null, "raman_active": true, "kinetic_energy": "O 72%, Cu 28%", "motion": "stretches Cu–O antisymmetrically"}]}, "structure": {"cell": {"a": 3.969, "b": 13.533, "c": 8.491}, "sites": [["Ba", "4c", 0, 0.3051, 0.25], ["La", "4a", 0, 0, 0], ["Cu", "4c", 0, 0.6123, 0.25], ["O", "4c", 0, 0.9215, 0.25], ["O", "8f", 0, 0.3862, 0.5395]], "relaxed_in": "r²SCAN", "starting_structure": "a calculated one from the Alexandria database"}, "ground_state": {"method": "r²SCAN", "program": "dft", "energy_above_hull_meV_per_atom": 41, "magnetic_order": "none"}, "notes_on_the_results": {"notes": ["The second strongest line, at 238 cm⁻¹, is 94% as strong as the strongest, so a small error could make them change places.", "The Born charges, as means over directions and each element's atoms, are 2.75 for Ba, 4.01 for La, 0.25 for Cu and −2.34 for O. A line's dipole needn't follow from the mean Born charges, since their principal values run from 3.12 to 4.53 for La, from −0.56 to 1.48 for Cu and from −3.35 to −1.58 for O.", "The lowest vibration at Γ, at 17i cm⁻¹, is too near zero to tell whether the crystal would distort."]}, "run_times": {"this_property": ["r²SCAN DFPT Γ-point phonons, permittivity and Born charges with their ground state (12 atoms, 80 k-points, further k-points of its own for the field's response): 33 s on 16 vCPUs (Intel Xeon)."]}}